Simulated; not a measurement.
{"formula": "HfVGa", "space_group": "I4/mmm", "property": "relaxed structure and formation energy", "method": {"name": "r²SCAN", "program": "dft", "known_error": "On magnetic metals in our tests, it missed measured formation enthalpies by 0.08 eV per atom and volumes by 2% on average. Its competing phases and elements may have used any of our builds. Put on one zero, their energies agreed within 0.13 meV per atom in nine of ten, but about one magnetic run in fifty ended in another state."}, "notes": ["A learned potential took the relaxation's first steps, and DFT finished it. No distortion of lower symmetry was looked for, except any that an order of spins or orbitals brings, so the crystal may be unstable against one.", "The values with spin–orbit coupling rest on a further run, with no atom moved and the spins started along c. All the others leave it out.", "The hull is built from a list of measured and predicted phases of these elements, in the same method. Most of those were relaxed by a learned potential and then loosely by DFT, which in a few left the potential's cell as it was.", "In our tests the cohesive energies of 22 transition metals missed by 0.4 eV per atom on average, and a compound carries its elements' errors in proportion.", "The states at the Fermi level are averaged over about 0.1 eV.", "The formation energy is relative to hcp Hf, bcc V and α-Ga."], "caution": "Some of these results are doubtful; see the notes after them.", "structure": {"cell": {"a": 3.756, "c": 14.516}, "sites": [["Hf", "4e", 0, 0, 0.1766], ["V", "4c", 0, 0.5, 0], ["Ga", "4e", 0, 0, 0.3705]], "relaxed_in": "r²SCAN", "before_relaxation": {"source": "a calculated one, made by putting other elements into a structure from the Materials Project or the Crystallography Open Database and relaxing it with the learned potential PET-OMat", "space_group": "I4/mmm", "cell": {"a": 3.733, "c": 14.605}, "sites": [["Hf", "4e", 0, 0, 0.1774], ["V", "4c", 0, 0.5, 0], ["Ga", "4e", 0, 0, 0.3729]]}}, "values": {"formation_energy_eV_per_atom": -0.423, "energy_above_hull_meV_per_atom": 17, "cohesive_energy_eV_per_atom": 5.05, "band_gap_eV": 0.0, "states_at_fermi_level_per_eV_per_atom": 0.42, "unenhanced_sommerfeld_coefficient_mJ_per_K2_per_mol_of_atoms": 0.98, "density_g_per_cm3": 9.7, "volume_Å3_per_atom": 17.07, "magnetic_order": "antiferromagnetic", "kind_of_order_is_decided_in_this_method": true, "net_moment_μB_per_formula_unit": 0.0, "formation_energy_with_spin_orbit_eV_per_atom": -0.423, "band_gap_with_spin_orbit_eV": 0.0, "states_at_fermi_level_with_spin_orbit_per_eV_per_atom": 0.42, "dimensions_of_bonding": 3, "is_polar": false, "nearest_neighbours_Å": {"V–Ga": 2.66, "V–V": 2.66, "Hf–Ga": 2.74}, "neighbours": {"Hf": "5 Ga (4 at 2.74 and 1 at 2.82 Å), 4 V at 3.18 Å and 4 Hf at 3.41 Å", "V": "4 V at 2.66 Å, 4 Ga at 2.66 Å and 4 Hf at 3.18 Å [distorted cuboctahedron]", "Ga": "4 V at 2.66 Å and 5 Hf (4 at 2.74 and 1 at 2.82 Å)"}, "shortest_distances_of_other_pairs_Å": {"Ga–Ga": 3.76}, "lowest_mixture_of_other_formulas": [{"formula": "Hf3V2Ga3", "space_group": "P6_3/mcm", "share_of_atoms": 0.889, "formation_energy_eV_per_atom": -0.495, "structure_is_by_analogy": true}, {"formula": "V", "share_of_atoms": 0.111}], "energy_above_that_mixture_meV_per_atom": 17}, "notes_on_the_results": {"notes": ["Another structure of this formula, one built by analogy with a form of HfVSi, in space group P4/nmm, lies 2 meV per atom below the crystal, which counts as a tie, and has nearly the same volume.", "Only some starts reach its moments, and DFT often gives such a metal moments that the real one lacks, so this one's may not be real.", "In its magnetic order, a distortion strains the crystal by up to 0.6%, which is averaged out in the structure that is given."]}, "run_times": {"relaxation_and_ground_state": ["The learned potential PET-OMat, first guess at the structure, which DFT may not use (6 atoms): 4 s on 4 vCPUs (AMD EPYC).", "r²SCAN single point, 3 runs (6 atoms): from 5 s (100 k-points, spin-polarised) to 9 s (1,024 k-points) on 4 vCPUs, summing to 20 s.", "r²SCAN single point (6 atoms, 1,125 k-points): 3 s on one H100 GPU.", "r²SCAN relaxation (6 atoms, 400 k-points, 6 steps): 11 s on 4 vCPUs (Intel Xeon Platinum 8488C).", "r²SCAN single point, 13 runs: from 8 s (6 atoms, 512 k-points, light settings) to 35 s (12 atoms, 256 k-points, spin-polarised, light settings) on 4 vCPUs (AMD EPYC), summing to 4.0 min.", "r²SCAN single point, 11 runs: from 12 s (12 atoms, 256 k-points, spin-polarised, light settings) to 92 s (12 atoms, 512 k-points, spin-polarised) on 16 vCPUs (AMD EPYC), summing to 5.6 min.", "r²SCAN single point (12 atoms, 288 k-points, spin-polarised, light settings): 41 s on 16 vCPUs (AMD EPYC 9R05).", "r²SCAN relaxation, 6 runs (12 atoms, spin-polarised): from 19 s to 52 s (both of those: 200 k-points, 2 steps) on 16 vCPUs, summing to 3.1 min.", "r²SCAN relaxation (6 atoms, 400 k-points, 6 steps): 11 s on 4 vCPUs (AMD EPYC).", "r²SCAN single point with band energies (12 atoms, 512 k-points, bands at 186 k-points, spin-polarised): 2.5 min on 16 vCPUs (AMD EPYC).", "r²SCAN single point with density of states (12 atoms, 100 k-points, 800-point k-mesh for the density of states, spin-polarised): 21 s on 16 vCPUs (AMD EPYC).", "r²SCAN+SOC single point with density of states (12 atoms, 100 k-points, 800-point k-mesh for the density of states): 73 s on 16 vCPUs (AMD EPYC).", "Together these used 3.9 vCPU-hours and 3 s of an H100."]}}